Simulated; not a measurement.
{"formula": "CaBi2(O2)(PO4)2", "space_group": "Fdd2", "property": "effective masses", "method": {"name": "r²SCAN without spin–orbit coupling or phonons, as the bare bands' conductivity masses, averaged over each edge's carriers at 300 K", "program": "The DFT code and BoltzTraP2 26.3.1", "known_error": "Without spin–orbit coupling, masses in compounds of Tl, Pb, Bi, Po or At can be far off, and in our tests on two lead chalcogenides were about four times the measured ones or more."}, "notes": ["A carrier's mass is the harmonic mean over directions.", "The distance to the next band is the least at one k-point, among the states within 0.1 eV of the edge.", "Spin–orbit coupling on its heavy atoms can change the masses markedly.", "Coordinates of k are in the reciprocal axes of the conventional cell.", "The remaining notes are on the crystal's structure and ground state.", "The gap in r²SCAN is typically 20 to 30% too narrow, by our tests.", "With spin–orbit coupling a gap in r²SCAN is usually too narrow, so it needn't be nearer the real one than the gap without."], "caution": "Some of these results are doubtful; see the notes after them.", "structure": {"cell": {"a": 13.73, "b": 15.529, "c": 8.066}, "sites": [["Ca", "8a", 0, 0, 0], ["Bi", "16b", 0.1198, 0.1256, 0.5861], ["P", "16b", 0.0143, 0.3047, 0.4495], ["O", "16b", -0.0036, 0.4535, 0.9493], ["O", "16b", 0.0128, 0.1231, 0.8272], ["O", "16b", 0.0266, 0.3507, 0.6186], ["O", "16b", 0.0693, 0.2622, 0.9673], ["O", "16b", 0.1072, 0.2567, 0.3993]], "relaxed_in": "r²SCAN", "starting_structure": "a calculated one from the Alexandria database"}, "values": {"electron_mass_mₑ": 1.0, "electron_masses_by_direction_mₑ": {"along a": 0.76, "along b": 0.87, "along c": 2.2}, "electron_density_of_states_mass_mₑ": 1.1, "effective_density_of_conduction_states_at_300_K_per_cm3": 2.9e+19, "conduction_bottom_at": "Γ", "distance_to_the_next_conduction_band_eV": 0.65, "hole_mass_mₑ": 1.2, "hole_masses_by_direction_mₑ": {"along a": 0.65, "along c": 1.8, "along b": 2.1}, "hole_density_of_states_mass_mₑ": 1.2, "effective_density_of_valence_states_at_300_K_per_cm3": 3.3e+19, "valence_top_at": "Γ", "distance_to_the_next_valence_band_eV": 0.13}, "ground_state": {"method": "r²SCAN", "program": "dft", "energy_above_hull_meV_per_atom": 125, "magnetic_order": "none"}, "notes_on_the_results": {"notes": ["With spin–orbit coupling the conduction bottom is at a point near k = (0.17, 0, 0), so the electrons' masses may differ from these."]}, "run_times": {"this_property": ["r²SCAN single point with band energies, 5 runs (30 atoms, 3×3×3 k-mesh): from 15 s (bands at 30 k-points) to 99 s (bands at 320 k-points) on 16 vCPUs, summing to 4.5 min.", "BoltzTraP2, band interpolation and Boltzmann transport (30 atoms, 3 bands, 284 irreducible k-points): 3 s on 4 vCPUs (AMD EPYC).", "Together these used 72 vCPU-minutes."]}}